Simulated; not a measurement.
{"formula": "AuTeI3", "space_group": "P1", "property": "Bader charges", "method": {"name": "r²SCAN+rVV10, with Bader's analysis of the density", "program": "our DFT code", "known_error": "In our tests on over 100 crystals, our DFT code's and VASP's mean charges of an element differed by 0.01 e in the median, and by about 0.3 e at most, in perchlorates, where our DFT code's match a calculation with all the electrons."}, "notes": ["Sites are numbered by element in the order of the structure's list, and are given only where an element's atoms differ by 0.05 e or more.", "A Bader charge is not an oxidation state: in a salt it's usually smaller, and in an alloy it also counts how the atoms share the space.", "Our own script averages the atoms' charges, and gives any maximum of the density on a bond between two like atoms of a non-metal or metalloid to those atoms.", "The values leave out spin–orbit coupling.", "The remaining notes are on the crystal's structure and ground state.", "With spin–orbit coupling a gap in r²SCAN+rVV10 is usually too narrow, so it needn't be nearer the real one than the gap without."], "caution": "The crystal's structure or ground state is in some doubt; see the notes after the results.", "values": {"mean_charges_e": {"Au": 0.03, "Te": 0.43, "I": -0.15}, "charges_of_unlike_sites_e": {"Te1": 0.37, "Te2": 0.49, "I1": -0.2, "I2": 0.0, "I3": -0.14, "I4": -0.27, "I5": -0.18, "I6": -0.12}, "mean_basin_volumes_Å3": {"Au": 28.8, "Te": 30.1, "I": 43.6}}, "structure": {"cell": {"a": 4.4, "b": 8.712, "c": 11.188, "alpha": 95.88, "beta": 110.97, "gamma": 101.75}, "sites": [["Au", "1a", 0, 0, 0], ["Au", "1a", 0.4829, 0.8649, 0.3277], ["Te", "1a", -0.0477, 0.2907, 0.6757], ["Te", "1a", 0.2739, 0.4058, 0.5032], ["I", "1a", -0.1777, 0.5792, 0.352], ["I", "1a", 0.2221, 0.7604, 0.0767], ["I", "1a", 0.1247, 0.1527, 0.299], ["I", "1a", 0.3197, 0.6325, 0.7565], ["I", "1a", 0.7521, 0.2322, 0.9226], ["I", "1a", 0.7589, 0.9435, 0.5834]], "relaxed_in": "r²SCAN+rVV10", "starting_structure": "a calculated one from the Alexandria database"}, "ground_state": {"method": "r²SCAN+rVV10", "program": "our DFT code", "energy_above_hull_meV_per_atom": 91, "magnetic_order": "none"}, "notes_on_the_results": {"notes": ["The remaining notes are on the crystal's structure and ground state.", "The crystal's relaxation moved far from the starting structure.", "In our tests on compounds of Rh, Ir, Pd, Pt or Au with oxygen or a halogen, so narrow a gap in r²SCAN+rVV10 was typically 45 to 65% narrower than HSE06's, which may itself be too wide."]}, "run_times": {"this_property": ["Our DFT code, r²SCAN+rVV10 single point with Bader charges (10 atoms, 112 k-points): 19 s on 16 vCPUs (AMD EPYC)."]}}